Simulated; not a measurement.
{"property": "capture of carriers at a defect's level", "host": "diamond", "formula": "C", "space_group": "Fd-3m", "defect": "Ag on a site of C", "symbol": "Ag_C", "level": "(-1/-2)", "series": ["Capture at the levels of Ag_C in diamond", "Capture at the (-1/-2) level of Ag_C in diamond, alone and with a neighbouring defect", "Capture at the (-1/-2) level of defects on a site of C in diamond", "Capture at the (-1/-2) level of Ag on a group-IV site, in several hosts"], "method": "Every value is calculated by DFT, and not measured, in our plane-wave PAW DFT code. Each is under its method's name: the screened hybrid HSE06; DD-r²SCAN, which is r²SCAN with a share of 1/ε∞ = 0.173 of unscreened exact exchange; the middle-range hybrid HISS; or plain r²SCAN, whose gap is too narrow. The cell has 216 sites, on r²SCAN's lattice, with a shifted 2×2×2 k-mesh and smooth cutoffs centred on 390 eV (HSE06 and HISS) and 420 eV (DD-r²SCAN and r²SCAN). Each charge's start came from a search of many sites, shapes and spins in r²SCAN and HSE06. HSE06 relaxed those starts. To find two states that a downhill path joins, one charge's structure is then given the other charge and relaxed. Each method relaxed both states at those spins, and followed each along the line through the minima, with closed shells kept unpolarised. Lower electronic states were searched for at both minima's structures, and not at the other points. The points take a looser SCF tolerance than the default, which moved a test's energy by under 0.2 meV. Where the carrier leaves its orbital on the defect, the difference of the two curves is extended as a straight line. Levels have Kumagai and Oba's correction (Phys. Rev. B 89, 195205), and count from that method's own band edges. Cross-sections follow Alkauskas, Yan and Van de Walle (Phys. Rev. B 90, 075202), on each method's anharmonic curves. All take HSE06's electron–phonon coupling with the bands within 26 meV of the edge, uncorrected for the cell's charge, and a point charge's Sommerfeld factor at HSE06's harmonic mean mass. That analysis is by our own code. There is no spin–orbit coupling, dispersion term, vibrational entropy or narrowing of the gap by vibrations.", "lab_check": {"result": "This kind missed most of the marks that were set before it was compared with measurements. Only its levels passed. The figures are HSE06's, mostly for Si, Ge and GaN, and no gate oxide or silicon nitride was checked.", "levels": "Passed in HSE06 and DD-r²SCAN, and missed in the other two. 55 of 57 were found, and missed by 0.13 eV on average (10% of the gap), and by up to 0.67. DD-r²SCAN's missed by 0.13, HISS's by 0.18 and r²SCAN's by 0.28. Differences within a host missed by 0.14 eV, which is 90% of their mean size, though those over 0.2 eV had the right sign in 93% of pairs. The only three in oxides (Ga₂O₃ and ZnO) were all about 0.4 eV too shallow (34 to 71% of their depth). HSE06's gaps of GaN and AlN are 8% too narrow, and the other hybrids' 5 to 16% too wide. Oxides' gaps may be further off.", "relaxation_energies": "Missed. 20 were too large by 0.17 eV on average (53% of the measured mean), as an offset and not a factor, and the other hybrids' were larger still. In GaN about 0.07 eV of that comes from how the measured ones are defined. Changes within a host were good to 28%, and those over 0.1 eV had the right sign in 96% of pairs. Ten phonon energies were 37% too low, largely as they leave out the ions beyond the cell.", "light": "Missed. All 16 energies were too low, by 0.45 eV on average (17%; DD-r²SCAN's missed by 12% and HISS's by 11%) and by up to 1.3 in ZnO, though changes over 0.2 eV within a host all had the right sign. Ten widths in GaN were within 11% on average, but their order was unreliable.", "cross_sections": "Missed badly. 30 of 44 got a value. The 16 that release under three times their relaxation energy were off by a median factor of 10, and by up to 10⁵. The other 14 were off by a median factor of about 6,000, and by up to 10¹⁰ or more, nearly all too low, as were all 7 at attractive centres.", "barriers": "Missed. The cross-sections' own had a value for only 11, which missed by 0.02 eV on average, or as much as their size. Of the 16 classical barriers on the curves, 8 were under 0.1 eV, and the rest were 0.12 to 2.3 eV. So a high barrier or a small cross-section here doesn't show that the real capture is slow."}, "known_error": "A random sample, of 69 levels of 25 defects, was repeated in HSE06 in a cell about twice as large, at one k-point. In gaps over 2 eV the levels moved by 0.3% of the gap on average, the relaxation energies by 1.5% of their mean and the barriers by 5% of theirs. In narrower gaps those were 1.3%, 7% and 27%, the last mostly in a few cases. Cross-sections typically moved under twofold, but at worst by over 10⁵ (in Ge). By the later, fuller set of those repeats, about one in nine distances between the minima, and one in seven Huang–Rhys factors, moved by 10% or more. Searching 26 crossings in all coordinates changed their barriers by about 20% of their mean, and lowered 5 by over 0.1 eV. In a small cell, VASP's HSE06 repeated 172 sums of the two relaxation energies to 0.3% of their mean in the wider gaps, and to 0.5% in the narrower. In one more it ended in another electronic state, and was 55% higher. A barrier that rests on an extended curve is rough. Searching 47 defects again, with three times the random moves, found a state that was over 0.1 eV lower at 5 of their 154 stable charges (3%), all in oxides.", "definitions": "Q is the mass-weighted distance along the straight line from the higher charge's minimum (x = 0) to the lower's (x = 1). A charge's relaxation energy is its energy at the other's structure above its own minimum. Its phonon energy is from the cell's curvature along Q about that minimum, and its Huang–Rhys factor counts the phonons in its relaxation. A barrier on the curves is the least classical energy at which the two states meet, with the carrier at its band's edge. Tunnelling or a crossing off the line can make a real activation energy far lower, and a repulsive centre's field adds to it. Marcus's is (released − λ)²/4λ, for the mean relaxation energy λ, where the two are within twofold. A capture is inverted if it releases more than the final charge's relaxation energy. Light's energies are vertical ones, between the level and that band's edge. They're given where they lie in the gap and both charges keep the carrier on the defect, and don't show that it glows. A width is at half height, for a Gaussian. It takes one vibration along the line for all those in the cell, and so is narrower than they would give wherever soft and stiff ones both take part. A cross-section is for direct capture by many phonons alone, into one final structure, and is the coefficient over √(3kT/m), with the density-of-states mass. It leaves out capture through excited or hydrogen-like states, other vibrations, Auger capture and light, so a real one can be far larger. The carrier is taken to be in its band, though many oxides trap holes by themselves. A host's atom between the sites, with an empty site beside it, has sometimes just swung aside by about 1 Å, with its bonds whole. A small v is a vacancy.", "notes_with_values_in_HSE06_unless_they_name_another_method": ["Some of these results are doubtful; see the notes after them."], "band_gap_eV": {"HSE06": 5.29, "DD-r²SCAN": 5.59, "HISS": 6.02, "r²SCAN": 4.36}, "level_above_valence_band_eV": {"HSE06": 4.39, "DD-r²SCAN": 4.58, "HISS": 4.82, "r²SCAN": 3.92}, "distance_between_the_minima_u½Å": {"HSE06": 0.84, "DD-r²SCAN": 0.83, "HISS": 0.85, "r²SCAN": 0.79}, "longest_move_of_an_atom_Å": {"HSE06": 0.06, "DD-r²SCAN": 0.06, "HISS": 0.07, "r²SCAN": 0.06}, "states": [{"charge": -1, "net_spin_μB": 2, "structure_in_HSE06": "One Ag lies on a 4-fold site of C, with 12 C at 1.89 to 2.57 Å. Only an atom's twelve nearest neighbours are counted, and others may be as near as the last.", "relaxation_energy_eV": {"HSE06": 0.12, "DD-r²SCAN": 0.12, "HISS": 0.13, "r²SCAN": 0.1}, "phonon_energy_meV": {"HSE06": 36, "DD-r²SCAN": 38, "HISS": 39, "r²SCAN": 39}, "Huang_Rhys_factor": {"HSE06": 3.2, "DD-r²SCAN": 3.2, "HISS": 3.4, "r²SCAN": 2.7}}, {"charge": -2, "net_spin_μB": 1, "structure_in_HSE06": "One Ag lies on a 4-fold site of C, with 12 C at 1.90 to 2.59 Å. Only an atom's twelve nearest neighbours are counted, and others may be as near as the last.", "relaxation_energy_eV": {"HSE06": 0.12, "DD-r²SCAN": 0.12, "HISS": 0.13, "r²SCAN": 0.1}, "phonon_energy_meV": {"HSE06": 39, "DD-r²SCAN": 40, "HISS": 40, "r²SCAN": 40}, "Huang_Rhys_factor": {"HSE06": 3.0, "DD-r²SCAN": 3.0, "HISS": 3.2, "r²SCAN": 2.5}}], "electron_capture": {"reaction": "Ag_C(-1) + e⁻ → Ag_C(-2)", "centre": "repulsive", "energy_released_eV": {"HSE06": 0.91, "DD-r²SCAN": 1.01, "HISS": 1.2, "r²SCAN": 0.44}, "barrier_rests_on_an_extended_curve_in": "HSE06, DD-r²SCAN, HISS and r²SCAN", "barrier_on_the_curves_eV": {"r²SCAN": "0.2 to 0.5, by where the extension begins"}, "Marcus's_barrier_eV": {"HSE06": 1.35, "DD-r²SCAN": 1.61, "HISS": 2.16, "r²SCAN": 0.27}, "emitted_light_eV": {"HSE06": 0.79, "DD-r²SCAN": 0.89, "HISS": 1.07, "r²SCAN": 0.33}, "its_width_at_0_K_eV": {"HSE06": 0.15, "DD-r²SCAN": 0.16, "HISS": 0.16}, "absorbed_light_that_frees_the_carrier_eV": {"HSE06": 1.03, "DD-r²SCAN": 1.13, "HISS": 1.33, "r²SCAN": 0.54}, "doubts_on_the_cross_section": "In HSE06 the capture releases over three times its relaxation energy, where one vibration gives far too little, and other routes usually take over. The coupling is that of one of several orbitals of nearly the same energy, so the carrier's own may differ.", "direct_multiphonon_cross_section_at_300_K_cm²": {"HSE06": "under 1e-24", "DD-r²SCAN": "under 1e-24", "HISS": "under 1e-24"}, "in_HSE06": {"coupling_eV_per_u½Å": 0.01, "coupling_taken_at": "Ag_C(-2)", "Sommerfeld_factor_at_300_K": 0.00065}}, "hole_capture": {"reaction": "Ag_C(-2) + h⁺ → Ag_C(-1)", "centre": "attractive", "energy_released_eV": {"HSE06": 4.39, "DD-r²SCAN": 4.58, "HISS": 4.82, "r²SCAN": 3.92}, "barrier_rests_on_an_extended_curve_in": "HSE06, DD-r²SCAN, HISS and r²SCAN", "barrier_on_the_curves_eV": {"HSE06": "over 2.5", "DD-r²SCAN": "over 2.5", "HISS": "over 2.5", "r²SCAN": "over 2.5"}, "Marcus's_barrier_eV": {"HSE06": "over 2.5", "DD-r²SCAN": "over 2.5", "HISS": "over 2.5", "r²SCAN": "over 2.5"}, "emitted_light_eV": {"HSE06": 4.27, "DD-r²SCAN": 4.46, "HISS": 4.69, "r²SCAN": 3.82}, "its_width_at_0_K_eV": {"HSE06": 0.16, "DD-r²SCAN": 0.16, "HISS": 0.17}, "absorbed_light_that_frees_the_carrier_eV": {"HSE06": 4.5, "DD-r²SCAN": 4.7, "HISS": 4.95, "r²SCAN": 4.02}, "doubts_on_the_cross_section": "In HSE06 the capture releases over three times its relaxation energy, where one vibration gives far too little, and other routes usually take over. The coupling is that of one of several orbitals of nearly the same energy, so the carrier's own may differ. An attractive centre often captures much faster through its hydrogen-like states.", "direct_multiphonon_cross_section_at_300_K_cm²": {"HSE06": "under 1e-24", "DD-r²SCAN": "under 1e-24", "HISS": "under 1e-24", "r²SCAN": "under 1e-24"}, "in_HSE06": {"coupling_eV_per_u½Å": 0.011, "coupling_taken_at": "Ag_C(-1)", "Sommerfeld_factor_at_300_K": 32.0}}, "agreement_between_methods": {"the_level_lies": {"in the gap's upper half": "HSE06, DD-r²SCAN, HISS and r²SCAN"}, "the_lower_barrier_on_the_curves_is": {"the electron's": "HSE06, DD-r²SCAN and HISS"}, "the_electron's_capture_is": {"inverted": "HSE06, DD-r²SCAN, HISS and r²SCAN"}, "the_hole's_capture_is": {"inverted": "HSE06, DD-r²SCAN, HISS and r²SCAN"}, "range_of_λ_among_the_hybrids_as_percent_of_its_mean": 13}, "atoms_in_HSE06": {"orbital_that_takes_the_carrier": "By Löwdin's projections at x = 0.5 and one k-point, which can make like atoms differ, it has 28% on C3 (mostly p), 27% on C2 (mostly p) and 17% on Ag1 (mostly d), and 3% on the half of the atoms that is furthest from the defect.", "bonds_and_near_distances_that_change_most_Å_from_-1_to_-2": ["C2–C3 3.05 → 3.15", "C9–Ag1 2.638 → 2.589", "C10–Ag1 2.638 → 2.589", "C7–Ag1 2.566 → 2.520", "C6–Ag1 2.564 → 2.520", "C5–Ag1 2.546 → 2.589", "C8–Ag1 2.566 → 2.609"], "columns": "atom | place at x = 0, in Å from the defect's middle | move to x = 1, in Å | moments at x = 0 and 1, in μB", "nearest_atoms": ["Ag1 | 0.00 0.00 0.00 | 0.00 0.07 0.00 | 0.47 0.26", "C1 | 1.09 -1.09 -1.09 | -0.03 -0.01 0.03 | 0.01 0.04", "C2 | -1.13 1.13 -1.02 | -0.04 0.00 -0.04 | 0.26 0.04", "C3 | 1.02 1.13 1.13 | 0.04 0.00 0.04 | 0.26 0.04", "C4 | -1.13 -1.02 1.13 | 0.03 -0.01 -0.03 | 0.26 0.26", "C5 | 0.01 -1.80 -1.80 | -0.01 0.00 0.01 | 0.01 0.00", "C6 | -0.06 1.85 -1.77 | -0.02 -0.01 -0.01 | 0.03 0.01", "C7 | 1.78 1.85 0.06 | 0.01 -0.01 0.02 | 0.03 0.01", "C8 | -1.85 -1.78 0.06 | 0.01 0.00 -0.01 | 0.03 0.02", "C9 | -1.86 1.86 0.02 | 0.00 -0.01 -0.02 | 0.01 0.00", "C10 | -0.02 1.86 1.87 | 0.02 -0.01 0.00 | 0.01 0.00"]}, "curves_in_HSE06": {"columns": "x | Q in u½Å | the cell's energy in eV above its own minimum, of Ag_C(-1) | of Ag_C(-2). Brackets mark a point that the curve leaves out, as one charge's electrons are changing their state there or before it, and a dash one that wasn't obtained.", "points": ["-4.65 | -3.90 | 2.613 | –", "-3.48 | -2.92 | 1.415 | –", "-2.33 | -1.96 | 0.614 | –", "-1.12 | -0.94 | 0.137 | (0.286)", "0.00 | 0.00 | 0.000 | 0.117", "0.25 | 0.21 | 0.007 | 0.067", "0.50 | 0.42 | 0.028 | 0.031", "0.75 | 0.63 | 0.064 | 0.008", "1.00 | 0.84 | 0.116 | 0.000", "2.07 | 1.74 | (0.234) | 0.156", "3.08 | 2.58 | – | 0.616", "4.08 | 3.42 | – | 1.410", "5.12 | 4.30 | – | 2.609"]}, "host_crystal": {"primitive_cell_Å": ["0.0000 1.7799 -1.7799", "-1.7799 -1.7799 0.0000", "0.0000 1.7799 1.7799"], "supercell_matrix": [[-3, 0, 3], [-3, 0, -3], [-3, -6, -3]], "nearest_image_Å": 10.7, "means_over_directions_in_r²SCAN": {"optical_permittivity": 5.78, "static_permittivity": 5.78}, "masses_of_one_band_and_valley_in_HSE06": {"electron": {"density_of_states": 0.48, "harmonic_mean": 0.37}, "hole": {"density_of_states": 0.61, "harmonic_mean": 0.33}}}, "notes_on_the_results": {"notes_with_values_in_HSE06_unless_they_name_another_method": ["In the search for starts Ag_C(-1) had another spin within 0.1 eV, so its spin is undecided.", "In r²SCAN the range of the electron's barrier includes an extension from a point at which two orbitals seem to mix, which tends to be too high.", "In r²SCAN the curves leave out one or more points at or between the minima, from where the energy or slope breaks from their trend, so barriers beyond that are less sure."]}, "run_times": ["HSE06 relaxation and search for lower electronic states in our DFT code, 3 runs (216 atoms): 34 to 48 s each on one H100.", "HSE06 in our DFT code: both charges' relaxations, the points of both curves, and the searches for lower electronic states (216 atoms): 328 s on one H100.", "HSE06 relaxation of the perfect supercell, and band edges in the primitive cell, in our DFT code (216 atoms): 9 s on one H200.", "HSE06 electron–phonon couplings with the band edges in our DFT code (216 atoms): 142 s on one H100.", "DD-r²SCAN in our DFT code: both charges' relaxations, the points of both curves, and the searches for lower electronic states (216 atoms): 362 s on one H100.", "DD-r²SCAN relaxation of the perfect supercell, and band edges in the primitive cell, in our DFT code (216 atoms): 13 s on one H100.", "HISS in our DFT code: both charges' relaxations, the points of both curves, and the searches for lower electronic states (216 atoms): 346 s on one H100.", "HISS relaxation of the perfect supercell, and band edges in the primitive cell, in our DFT code (216 atoms): 27 s on one H200.", "r²SCAN in our DFT code: both charges' relaxations, the points of both curves, and the searches for lower electronic states (216 atoms): 1,377 s on 32 vCPUs (AMD EPYC 9755).", "r²SCAN relaxation of the perfect supercell, and band edges in the primitive cell, in our DFT code (216 atoms): 27 s on 32 vCPUs (AMD EPYC 9755)."]}